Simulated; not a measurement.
{"formula": "CdZnS2", "space_group": "Cm", "property": "second-order optical susceptibility", "method": {"name": "r²SCAN perturbation theory to third order, for the electrons at low frequency with the ions held", "program": "The DFT code, with our own scripts for the figures over directions", "known_error": "In our tests on 17 crystals with gaps over 1.5 eV in r²SCAN, a main entry was typically 15% from the one measured with infrared light and at worst 3 times it, in NaNO₂, and small entries were far rougher."}, "notes": ["The response has local fields but no excitons, and keeps r²SCAN's own gap, which is about 1.9 eV on its k-mesh, though a mesh can miss the band edges.", "d is half of χ⁽²⁾, in Voigt's notation with x along a, y along b and z normal to both. Symmetry, and Kleinman's at low frequency, gives the entries that aren't listed, and all change sign in the inverted crystal.", "A powder's d is Kurtz and Perry's root mean square over orientations, which ignores phase matching. The largest d is a size, without its sign.", "Miller's ratio is the powder's d over the cube of the mean linear susceptibility.", "The remaining notes are on the crystal's structure and ground state.", "The gap in r²SCAN is typically 20 to 30% too narrow, by our tests."], "values": {"powder_d_pm_per_V": 10.9, "largest_d_with_pump_and_harmonic_polarised_alike_pm_per_V": 16.4, "light_polarised_for_that_d": "at θ = 29° from z and φ = 180° from x", "d_pm_per_V": {"d11": 13.6, "d32": -10.9, "d13": -8.45, "d33": 7.41, "d31": 5.76, "d12": -5.23}, "refractive_indices_for_light_polarised": {"along b": 2.337, "at θ = 86° from z and φ = 0° from x": 2.342, "at θ = 4° from z and φ = 180° from x": 2.358}, "miller_ratio_pm_per_V": 0.119}, "structure": {"cell": {"a": 13.169, "b": 3.954, "c": 6.942, "beta": 99.64}, "sites": [["Cd", "2a", 0, 0, 0], ["Cd", "2a", 0.2431, 0, 0.7322], ["Zn", "2a", 0.4918, 0, 0.4828], ["Zn", "2a", 0.7483, 0, 0.245], ["S", "2a", 0.1955, 0, 0.0718], ["S", "2a", 0.4381, 0, 0.7856], ["S", "2a", 0.6717, 0, 0.5258], ["S", "2a", 0.9286, 0, 0.3181]], "relaxed_in": "r²SCAN", "starting_structure": "a calculated one from the Alexandria database"}, "ground_state": {"method": "r²SCAN", "program": "dft", "energy_above_hull_meV_per_atom": 14, "magnetic_order": "none"}, "notes_on_the_results": {"notes": ["The remaining notes are on the crystal's structure and ground state.", "Another structure of this formula, one built by analogy in space group I-42d, lies 6 meV per atom below the crystal."]}, "run_times": {"this_property": ["r²SCAN DFPT Raman tensors and χ⁽²⁾ with their ground state (8 atoms, 144 k-points, 726-point k-mesh for the density and further k-points of its own for the field's response): 2.9 min on 16 vCPUs (AMD EPYC)."]}}